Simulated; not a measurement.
{"formula": "SrMoO3", "space_group": "C2/m", "property": "surface energy and band edges", "of": {"face": "(1 1 -1)", "terminations": ["Mo, with O at 0.99 Å beneath it as cut", "O, with SrO at 0.17 Å beneath it as cut"]}, "method": {"name": "r²SCAN+U (U = 2.7 eV on Mo) on a slab", "program": "dft"}, "notes": ["Those differ slightly, which adds to the error of any difference between the runs, and can by itself fail a check.", "The cut breaks 21.5 Sr–O (2.62 to 3.02 Å) and 10.8 Mo–O (1.98 to 2.05 Å) bonds per nm², for the two new faces together.", "The slab's two sides differ, so its energy and stress are their means, and any pair of numbers is in the order of the terminations.", "In the slab's middle, the orbitals that have a U started from the crystal's own filling. Near its faces they went on from a thinner slab's, which had started from that too. The free atoms were slightly shaken. The outer ions' other fillings weren't searched, and one may lie lower.", "The slab is bare and stoichiometric. A learned potential (PET-OMat) chose its cut and starting positions, from which r²SCAN+U relaxed it, with its middle held.", "The remaining notes are on the crystal's structure and ground state.", "The gap in r²SCAN+U may be too narrow, but a U on Mo or W can also open a gap in a crystal that is really a metal.", "r²SCAN+U can choose the wrong magnetic order, or give one to a crystal that really has none.", "With a U, an order of the d orbitals can distort a crystal far more than it really does."], "caution": "Some of these results are doubtful; see the notes after them.", "values": {"mean_surface_energy_J_per_m2": null, "ionisation_energy_eV": null, "electron_affinity_eV": null}, "structure": {"cell": {"a": 7.874, "b": 8.086, "c": 5.596, "beta": 133.94}, "sites": [["Sr", "4i", 0.2489, 0, 0.4986], ["Mo", "4e", 0.25, 0.25, 0], ["O", "4g", 0, 0.2223, 0], ["O", "4h", 0, 0.2142, 0.5], ["O", "4i", 0.3062, 0, 0.0582]], "relaxed_in": "r²SCAN+U (U = 2.7 eV on Mo)", "starting_structure": "a calculated one from the Materials Project", "slab": {"atoms": 100, "thickness_A": 23.0, "surface_cell": {"a": 5.71, "b": 9.77, "gamma": 90.3}}}, "ground_state": {"method": "r²SCAN+U", "program": "dft", "energy_above_hull_meV_per_atom": 9, "magnetic_order": "antiferromagnetic"}, "notes_on_the_results": {"notes": ["The slab, or the cell that it's set against, may not have kept the crystal's state of spins and orbitals. So its figures are unreliable, and none is given as a value.", "The remaining notes are on the crystal's structure and ground state.", "The crystal's relaxation began in space group Imma with 10 atoms in the primitive cell, and didn't keep that symmetry.", "The crystal lies 9 meV per atom above another structure of this formula, one from the Materials Project in space group P-1.", "Against the structure on which the magnetic orders were first compared, the lowest one's relaxation strains the crystal by up to 1.3% and shifts atoms by up to 0.09 Å."], "on_the_method": {"known_error": "None applies, since it gives no value."}}, "run_times": {"this_property": ["The learned potential PET-OMat, first guess at the structure, which DFT may not use (20 atoms): 10 s on 4 vCPUs (AMD EPYC).", "The learned potential PET-OMat, screening and relaxations of candidate slabs, 5 runs: from 58 s (at most 96 atoms, 1 face) to 7.2 min (at most 200 atoms, 3 faces) on 16 vCPUs (AMD EPYC), summing to 16 min.", "r²SCAN+U single point, 15 runs (spin-polarised): from 14 s (20 atoms, 120 k-points) to 12 min (100 atoms, 15 k-points, cell with vacuum) on 16 vCPUs (AMD EPYC), summing to 55 min.", "r²SCAN+U relaxation in a fixed cell, 11 runs (spin-polarised): from 1.8 min (20 atoms, 120 k-points, 6 steps) to 16 min (100 atoms, 12 k-points, cell with vacuum, 10 steps) on 16 vCPUs, summing to 76 min.", "r²SCAN+U single point with band energies, 3 runs (spin-polarised): from 8 s (20 atoms, 75 k-points, bands at 1 k-point) to 8.7 min (100 atoms, 15 k-points, bands at 22 k-points, cell with vacuum) on 16 vCPUs (AMD EPYC), summing to 17 min.", "r²SCAN+U single point with band energies (20 atoms, 30 k-points, bands at 1 k-point, spin-polarised): 12 s on 4 vCPUs (AMD EPYC).", "HSE06 single point with band energies (20 atoms, 30 k-points, bands at 5 k-points, spin-polarised): 64 s on 16 vCPUs (AMD EPYC).", "PBEsol+U single point, 2 runs (20 atoms, 16 k-points, spin-polarised): 10 to 11 s each on 4 vCPUs (AMD EPYC).", "PBEsol+U search for the lowest filling of the orbitals (20 atoms, 16 k-points, spin-polarised, light settings): 2.4 min on 4 vCPUs (AMD EPYC).", "HSE06 single point with band energies (20 atoms, 30 k-points, bands at 5 k-points, spin-polarised): 7.6 min on 16 vCPUs (AMD EPYC).", "Together these used 46 vCPU-hours.", "These runs were for 6 cuts of its faces together."]}}